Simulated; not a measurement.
{"formula": "MnFeCoSi", "space_group": "F-43m", "property": "plasma frequency and Fermi velocity", "method": {"name": "r²SCAN", "program": "The DFT code and BoltzTraP2 26.3.1", "known_error": "In our tests on 28 metals, its plasma frequencies missed the measured ones by 13% in the median and were mostly too high, most of all in the magnets Fe and FeSn, at 1.7 and 2.6 times the measured."}, "notes": ["BoltzTraP2 interpolated the bands from 165 irreducible k-points. The sums over the Fermi surface are at 300 K, without spin–orbit coupling. The plasma frequency is Drude's, unscreened. All electrons are taken to have one mean free path λ, which isn't calculated. Correlations that make electrons heavier are left out.", "These are the figures of the magnetic order that is given, and can change much with that order.", "The remaining notes are on the crystal's structure and ground state.", "A crystal with this formula and space group has been made, but this one began from another, predicted structure, and needn't have the same arrangement of atoms.", "r²SCAN puts the magnetic metals Cr, Fe and Co too low in energy beside many of their compounds, so one that has been made can seem unstable, most of all where that element is among its competing phases.", "r²SCAN can give a metal moments that are too large, or that the real one lacks, and can choose the wrong order."], "caution": "The crystal's structure or ground state is in some doubt; see the notes after the results.", "values": {"plasma_frequency_eV": 5.72, "rms_fermi_velocity_1e5_m_per_s": 4.68, "resistivity_times_mean_free_path_1e-16_ohm_m2": 7.8, "spin_polarisation_of_current_percent": 56}, "structure": {"cell": {"a": 5.645}, "sites": [["Mn", "4a", 0, 0, 0], ["Fe", "4c", 0.25, 0.25, 0.25], ["Co", "4b", 0.5, 0.5, 0.5], ["Si", "4d", 0.75, 0.75, 0.75]], "relaxed_in": "r²SCAN", "starting_structure": "a calculated one from the Open Quantum Materials Database"}, "ground_state": {"method": "r²SCAN", "program": "dft", "energy_above_hull_meV_per_atom": 160, "magnetic_order": "ferromagnetic"}, "notes_on_the_results": {"notes": ["The mean plasma frequency is 5.04 eV for the majority spin and 2.69 eV for the minority spin, which add in squares. In these sums the two spins have 0.24 and 0.40 states per eV and atom, with root-mean-square velocities of 6.74 and 2.79 × 10⁵ m/s. With one relaxation time, the current's spin polarisation is 56%, in favour of the majority spin.", "The remaining notes are on the crystal's structure and ground state.", "Another structure of this formula, one from OQMD in space group F-43m too but with its atoms arranged differently, lies 90 meV per atom below the crystal."]}, "run_times": {"this_property": ["r²SCAN single point with band energies, 3 runs (4 atoms, 17×17×17 k-mesh, spin-polarised): from 33 s (bands at 72 k-points) to 60 s (bands at 320 k-points) on 4 vCPUs, summing to 2.2 min.", "BoltzTraP2, band interpolation and Boltzmann transport, 2 runs (4 atoms, 6 bands): 19 s (72 irreducible k-points) and 21 s (165 irreducible k-points) on 4 vCPUs (Intel Xeon).", "Together these used 12 vCPU-minutes."]}}